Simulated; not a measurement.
{"material": "β-Ga₂O₃/β-Al₀.₇₅Ga₁.₂₅O₃ on β-Al₀.₂₅Ga₁.₇₅O₃(010)", "family": "junctions of β-Ga₂O₃'s alloys", "design": {"substrate": "beta-Al0.25Ga1.75O3", "face": "010", "first": "beta-Ga2O3", "second": "beta-Al0.75Ga1.25O3"}, "junction": "β-Ga₂O₃/β-Al₀.₇₅Ga₁.₂₅O₃ on β-Al₀.₂₅Ga₁.₇₅O₃(010)", "structure": "β-gallia", "substrate": "β-Al₀.₂₅Ga₁.₇₅O₃", "face": "(010)", "method": {"program": "dft", "version": "0.2.0 for most permittivities and relaxations of superlattices", "settings": "PAW at 520 eV. Each layer is relaxed in r²SCAN as a strained bulk crystal. Its band edges are those of a dielectric-dependent hybrid, which is PBE0 with its share of exact exchange set once to the inverse of the layer's electronic permittivity in r²SCAN. r²SCAN adds the shifts from a finer k-mesh and from spin–orbit coupling. The potentials at the atoms of an r²SCAN superlattice line up the two layers, whose middles are held while the interfaces relax, and the barriers are the mean of its two interfaces'."}, "check_against_measurements": {"summary": "The barrier for electrons was compared with 10 measured junctions of β-(Al,Ga)₂O₃ on β-Ga₂O₃ (Bhuiyan et al., 2020, 2021 and 2023; Wakabayashi et al., 2018), each a valence offset from photoemission plus measured gaps, with up to 52% Al, which was rounded to eighths. Its mean error was 0.07 eV in a value and 0.12 eV in a change between two junctions, but nine of the ten come from one laboratory and are uncertain by 0.15 to 0.2 eV, and four are on (100), which isn't offered here since its calculated value depends by up to 0.2 eV on where the alloy's cell is cut. The barrier for holes, on which the type of alignment rests, failed its check, and the face's effect, alloys with In or more Al, other substrates and the gaps are unchecked.", "properties": {"barrier for electrons": {"bar": "met", "least_change_taken_as_resolved": "0.2 eV"}}, "failed": {"barrier for holes": "an error in a change of 0.133 eV, against a bar of 0.06 and 0.125 for predicting no change"}}, "warnings": "An alloy is one small ordered cell, the interfaces are undoped, and the atoms don't vibrate. Whether a layer could be grown, or would relax its strain, separate or take another structure, is untested.", "definitions": "The barrier for electrons is the second layer's conduction edge less the first's, and that for holes is the first's valence edge less the second's. Of the four methods, the last is the result, and the only one that the check against measurements speaks of. The substrate only sets the lattice in the plane. Strain is positive under tension, against a lattice that in an alloy is interpolated linearly between calculated ones.", "barriers_from_the_first_layer_into_the_second_eV": {"r²SCAN": {"electrons": 0.704, "holes": -0.213}, "HSE06": {"electrons": 0.671, "holes": -0.183}, "dielectric-dependent hybrid": {"electrons": 0.765, "holes": -0.024}, "that hybrid with spin–orbit coupling": {"electrons": 0.765, "holes": -0.024}}, "calculated_alignment": "between straddling and staggered, as one barrier is under 0.1 eV", "layers": [{"material": "β-Ga₂O₃", "is_an_ordered_model_of_an_alloy": false, "strains_along_the_cell_vectors_in_the_plane_percent": [-0.41, -0.46], "principal_strains_in_the_plane_percent": [-0.48, -0.41], "strain_along_the_growth_percent": 0.27, "mean_bonds_A": {"Ga–O": 1.994, "Ga–O in tetrahedra": 1.841}, "electronic_permittivity_r2scan": 3.76, "share_of_exact_exchange": 0.266, "orbitals_of_the_edges_r2scan": {"valence": {"O 2p": 0.986, "Ga 4p": 0.005, "Ga 3d": 0.007}, "conduction": {"O 2s": 0.32, "O 2p": 0.01, "Ga 4s": 0.66, "Ga 4p": 0.01}}, "gap_eV": {"r²SCAN": 3.076, "HSE06": 4.225, "dielectric-dependent hybrid": 5.106, "that hybrid with spin–orbit coupling": 5.107}, "structure_before_relaxing_A": {"symbols": ["O", "O", "O", "O", "O", "O", "O", "O", "O", "O", "O", "O", "Ga", "Ga", "Ga", "Ga", "Ga", "Ga", "Ga", "Ga"], "cell": [[5.785, 0.0, 0.0], [-2.9179, 11.843862, 0.0], [0.0, 0.0, 3.047079]], "positions": [[0.154896, 1.954237, 0.0], [2.752158, 2.048988, 0.0], [0.039466, 5.874555, 0.0], [2.827633, 5.969306, 0.0], [0.114941, 9.794874, 0.0], [2.712203, 9.889625, 0.0], [4.286583, 0.047375, 1.523539], [1.573892, 3.872943, 1.523539], [4.171153, 3.967694, 1.523539], [-1.304054, 7.876168, 1.523539], [1.293208, 7.970919, 1.523539], [-1.419484, 11.796486, 1.523539], [2.976424, 4.026913, 0.0], [-0.109324, 7.816949, 0.0], [1.349626, 1.895018, 1.523539], [1.517474, 9.948844, 1.523539], [4.336464, 1.065948, 0.0], [-1.469364, 10.777914, 0.0], [-0.010414, 4.855983, 1.523539], [2.877514, 6.987878, 1.523539]]}, "structure_after_relaxing_A": {"symbols": ["O", "O", "O", "O", "O", "O", "O", "O", "O", "O", "O", "O", "Ga", "Ga", "Ga", "Ga", "Ga", "Ga", "Ga", "Ga"], "cell": [[5.785, 0.0, 0.0], [-2.9179, 11.843862, 0.0], [0.0, 0.0, 3.047164]], "positions": [[0.150551, 1.952329, -0.0], [2.751075, 2.05019, -0.0], [0.031508, 5.878118, -0.0], [2.835592, 5.965744, -0.0], [0.116024, 9.793672, -0.0], [2.716549, 9.891533, -0.0], [4.294542, 0.043813, 1.523582], [1.574974, 3.871741, 1.523582], [4.175499, 3.969602, 1.523582], [-1.3084, 7.87426, 1.523582], [1.292125, 7.972121, 1.523582], [-1.427442, 11.800049, 1.523582], [2.973762, 4.039016, -0.0], [-0.106662, 7.804845, 0.0], [1.352288, 1.882915, 1.523582], [1.514812, 9.960947, 1.523582], [4.333182, 1.069778, -0.0], [-1.466082, 10.774084, 0.0], [-0.007132, 4.852153, 1.523582], [2.874232, 6.991709, 1.523582]]}}, {"material": "β-Al₀.₇₅Ga₁.₂₅O₃", "is_an_ordered_model_of_an_alloy": true, "strains_along_the_cell_vectors_in_the_plane_percent": [0.82, 0.93], "principal_strains_in_the_plane_percent": [0.81, 0.96], "strain_along_the_growth_percent": -1.03, "mean_bonds_A": {"Al–O": 1.939, "Ga–O": 1.992, "Ga–O in tetrahedra": 1.847}, "electronic_permittivity_r2scan": 3.46, "share_of_exact_exchange": 0.289, "orbitals_of_the_edges_r2scan": {"valence": {"O 2p": 0.985, "Ga 4p": 0.005}, "conduction": {"O 2s": 0.304, "O 2p": 0.053, "Al 3s": 0.129, "Ga 4s": 0.495, "Ga 4p": 0.016}}, "gap_eV": {"r²SCAN": 3.568, "HSE06": 4.713, "dielectric-dependent hybrid": 5.847, "that hybrid with spin–orbit coupling": 5.848}, "structure_before_relaxing_A": {"symbols": ["O", "O", "O", "O", "O", "O", "O", "O", "O", "O", "O", "O", "Al", "Al", "Al", "Ga", "Ga", "Ga", "Ga", "Ga"], "cell": [[5.785, 0.0, 0.0], [-2.9179, 11.843862, 0.0], [0.0, 0.0, 2.975213]], "positions": [[0.154896, 1.954237, 0.0], [2.752158, 2.048988, 0.0], [0.039466, 5.874555, 0.0], [2.827633, 5.969306, 0.0], [0.114941, 9.794874, 0.0], [2.712203, 9.889625, 0.0], [4.286583, 0.047375, 1.487607], [1.573892, 3.872943, 1.487607], [4.171153, 3.967694, 1.487607], [-1.304054, 7.876168, 1.487607], [1.293208, 7.970919, 1.487607], [-1.419484, 11.796486, 1.487607], [2.976424, 4.026913, 0.0], [-0.109324, 7.816949, 0.0], [1.349626, 1.895018, 1.487607], [1.517474, 9.948844, 1.487607], [4.336464, 1.065948, 0.0], [-1.469364, 10.777914, 0.0], [-0.010414, 4.855983, 1.487607], [2.877514, 6.987878, 1.487607]]}, "structure_after_relaxing_A": {"symbols": ["O", "O", "O", "O", "O", "O", "O", "O", "O", "O", "O", "O", "Al", "Al", "Al", "Ga", "Ga", "Ga", "Ga", "Ga"], "cell": [[5.785, 0.0, 0.0], [-2.9179, 11.843862, 0.0], [0.0, 0.0, 2.96015]], "positions": [[0.214861, 1.959592, -0.0], [2.740147, 2.099738, -0.0], [0.02911, 5.90892, -0.0], [2.821825, 5.890413, -0.0], [0.083096, 9.738866, -0.0], [2.730902, 9.892472, -0.0], [4.289339, 0.056645, 1.480075], [1.583098, 3.847667, 1.480075], [4.12092, 3.977496, 1.480075], [-1.268194, 7.814347, 1.480075], [1.261799, 7.938604, 1.480075], [-1.408638, 11.886371, 1.480075], [2.942292, 4.033036, -0.0], [-0.099669, 7.778063, -0.0], [1.387064, 1.915685, 1.480075], [1.494576, 9.956505, 1.480075], [4.355614, 1.136865, -0.0], [-1.458576, 10.804021, -0.0], [-0.027605, 4.828384, 1.480075], [2.879034, 6.974926, 1.480075]]}}], "superlattice": {"thicknesses_A": {"β-Al₀.₇₅Ga₁.₂₅O₃": 10.4, "β-Ga₂O₃": 10.7}, "atoms_held": [2, 5, 9, 12, 16, 19, 22, 25, 29, 32, 36, 39, 44, 47, 50, 53, 58, 61, 64, 67, 71, 74, 78, 81, 85, 88, 93, 96, 100, 103, 107, 110, 113, 116, 121, 124, 127, 130, 135, 138], "structure_before_relaxing_A": {"symbols": ["O", "O", "O", "O", "O", "O", "O", "O", "O", "O", "O", "O", "O", "O", "O", "O", "O", "O", "O", "O", "O", "O", "O", "O", "O", "O", "O", "O", "O", "O", "O", "O", "O", "O", "O", "O", "O", "O", "O", "O", "O", "O", "Al", "Al", "Al", "Al", "Al", "Al", "Al", "Al", "Al", "Al", "Ga", "Ga", "Ga", "Ga", "Ga", "Ga", "Ga", "Ga", "Ga", "Ga", "Ga", "Ga", "Ga", "Ga", "Ga", "Ga", "Ga", "Ga", "O", "O", "O", "O", "O", "O", "O", "O", "O", "O", "O", "O", "O", "O", "O", "O", "O", "O", "O", "O", "O", "O", "O", "O", "O", "O", "O", "O", "O", "O", "O", "O", "O", "O", "O", "O", "O", "O", "O", "O", "O", "O", "Ga", "Ga", "Ga", "Ga", "Ga", "Ga", "Ga", "Ga", "Ga", "Ga", "Ga", "Ga", "Ga", "Ga", "Ga", "Ga", "Ga", "Ga", "Ga", "Ga", "Ga", "Ga", "Ga", "Ga", "Ga", "Ga", "Ga", "Ga"], "cell": [[5.785, 0.0, 0.0], [-2.9179, 11.843862, 0.0], [0.0, 0.0, 21.025599]], "positions": [[0.214861, 1.959592, 0.0], [0.214861, 1.959592, 2.96015], [0.214861, 1.959592, 5.9203], [0.214861, 1.959592, 8.88045], [2.740147, 2.099738, 2.96015], [2.740147, 2.099738, 5.9203], [2.740147, 2.099738, 8.88045], [0.02911, 5.90892, 0.0], [0.02911, 5.90892, 2.96015], [0.02911, 5.90892, 5.9203], [0.02911, 5.90892, 8.88045], [2.821825, 5.890413, 2.96015], [2.821825, 5.890413, 5.9203], [2.821825, 5.890413, 8.88045], [0.083096, 9.738866, 0.0], [0.083096, 9.738866, 2.96015], [0.083096, 9.738866, 5.9203], [0.083096, 9.738866, 8.88045], [2.730902, 9.892472, 2.96015], [2.730902, 9.892472, 5.9203], [2.730902, 9.892472, 8.88045], [4.289339, 0.056645, 1.480075], [4.289339, 0.056645, 4.440225], [4.289339, 0.056645, 7.400375], [1.583098, 3.847667, 1.480075], [1.583098, 3.847667, 4.440225], [1.583098, 3.847667, 7.400375], [1.583098, 3.847667, 10.360525], [4.12092, 3.977496, 1.480075], [4.12092, 3.977496, 4.440225], [4.12092, 3.977496, 7.400375], [-1.268194, 7.814347, 1.480075], [-1.268194, 7.814347, 4.440225], [-1.268194, 7.814347, 7.400375], [-1.268194, 7.814347, 10.360525], [1.261799, 7.938604, 1.480075], [1.261799, 7.938604, 4.440225], [1.261799, 7.938604, 7.400375], [1.509262, 0.042509, 1.480075], [1.509262, 0.042509, 4.440225], [1.509262, 0.042509, 7.400375], [1.509262, 0.042509, 10.360525], [2.942292, 4.033036, 0.0], [2.942292, 4.033036, 2.96015], [2.942292, 4.033036, 5.9203], [2.942292, 4.033036, 8.88045], [-0.099669, 7.778063, 2.96015], [-0.099669, 7.778063, 5.9203], [-0.099669, 7.778063, 8.88045], [1.387064, 1.915685, 1.480075], [1.387064, 1.915685, 4.440225], [1.387064, 1.915685, 7.400375], [1.494576, 9.956505, 1.480075], [1.494576, 9.956505, 4.440225], [1.494576, 9.956505, 7.400375], [1.494576, 9.956505, 10.360525], [4.355614, 1.136865, 0.0], [4.355614, 1.136865, 2.96015], [4.355614, 1.136865, 5.9203], [4.355614, 1.136865, 8.88045], [-1.458576, 10.804021, 2.96015], [-1.458576, 10.804021, 5.9203], [-1.458576, 10.804021, 8.88045], [-0.027605, 4.828384, 1.480075], [-0.027605, 4.828384, 4.440225], [-0.027605, 4.828384, 7.400375], [2.879034, 6.974926, 1.480075], [2.879034, 6.974926, 4.440225], [2.879034, 6.974926, 7.400375], [2.879034, 6.974926, 10.360525], [0.150551, 1.952329, 11.884107], [0.150551, 1.952329, 14.931271], [0.150551, 1.952329, 17.978435], [2.751075, 2.05019, 11.884107], [2.751075, 2.05019, 14.931271], [2.751075, 2.05019, 17.978435], [2.751075, 2.05019, -0.0], [0.031508, 5.878118, 11.884107], [0.031508, 5.878118, 14.931271], [0.031508, 5.878118, 17.978435], [2.835592, 5.965744, 11.884107], [2.835592, 5.965744, 14.931271], [2.835592, 5.965744, 17.978435], [2.835592, 5.965744, -0.0], [0.116024, 9.793672, 11.884107], [0.116024, 9.793672, 14.931271], [0.116024, 9.793672, 17.978435], [2.716549, 9.891533, 11.884107], [2.716549, 9.891533, 14.931271], [2.716549, 9.891533, 17.978435], [2.716549, 9.891533, -0.0], [4.294542, 0.043813, 10.360525], [4.294542, 0.043813, 13.407689], [4.294542, 0.043813, 16.454853], [4.294542, 0.043813, 19.502017], [1.574974, 3.871741, 13.407689], [1.574974, 3.871741, 16.454853], [1.574974, 3.871741, 19.502017], [4.175499, 3.969602, 10.360525], [4.175499, 3.969602, 13.407689], [4.175499, 3.969602, 16.454853], [4.175499, 3.969602, 19.502017], [-1.3084, 7.87426, 13.407689], [-1.3084, 7.87426, 16.454853], [-1.3084, 7.87426, 19.502017], [1.292125, 7.972121, 10.360525], [1.292125, 7.972121, 13.407689], [1.292125, 7.972121, 16.454853], [1.292125, 7.972121, 19.502017], [-1.427442, 11.800049, 13.407689], [-1.427442, 11.800049, 16.454853], [-1.427442, 11.800049, 19.502017], [2.973762, 4.039016, 11.884107], [2.973762, 4.039016, 14.931271], [2.973762, 4.039016, 17.978435], [-0.106662, 7.804845, 11.884107], [-0.106662, 7.804845, 14.931271], [-0.106662, 7.804845, 17.978435], [-0.106662, 7.804845, -0.0], [1.352288, 1.882915, 10.360525], [1.352288, 1.882915, 13.407689], [1.352288, 1.882915, 16.454853], [1.352288, 1.882915, 19.502017], [1.514812, 9.960947, 13.407689], [1.514812, 9.960947, 16.454853], [1.514812, 9.960947, 19.502017], [4.333182, 1.069778, 11.884107], [4.333182, 1.069778, 14.931271], [4.333182, 1.069778, 17.978435], [-1.466082, 10.774084, 11.884107], [-1.466082, 10.774084, 14.931271], [-1.466082, 10.774084, 17.978435], [-1.466082, 10.774084, -0.0], [-0.007132, 4.852153, 10.360525], [-0.007132, 4.852153, 13.407689], [-0.007132, 4.852153, 16.454853], [-0.007132, 4.852153, 19.502017], [2.874232, 6.991709, 13.407689], [2.874232, 6.991709, 16.454853], [2.874232, 6.991709, 19.502017]]}, "structure_after_relaxing_A": {"symbols": ["O", "O", "O", "O", "O", "O", "O", "O", "O", "O", "O", "O", "O", "O", "O", "O", "O", "O", "O", "O", "O", "O", "O", "O", "O", "O", "O", "O", "O", "O", "O", "O", "O", "O", "O", "O", "O", "O", "O", "O", "O", "O", "Al", "Al", "Al", "Al", "Al", "Al", "Al", "Al", "Al", "Al", "Ga", "Ga", "Ga", "Ga", "Ga", "Ga", "Ga", "Ga", "Ga", "Ga", "Ga", "Ga", "Ga", "Ga", "Ga", "Ga", "Ga", "Ga", "O", "O", "O", "O", "O", "O", "O", "O", "O", "O", "O", "O", "O", "O", "O", "O", "O", "O", "O", "O", "O", "O", "O", "O", "O", "O", "O", "O", "O", "O", "O", "O", "O", "O", "O", "O", "O", "O", "O", "O", "O", "O", "Ga", "Ga", "Ga", "Ga", "Ga", "Ga", "Ga", "Ga", "Ga", "Ga", "Ga", "Ga", "Ga", "Ga", "Ga", "Ga", "Ga", "Ga", "Ga", "Ga", "Ga", "Ga", "Ga", "Ga", "Ga", "Ga", "Ga", "Ga"], "cell": [[5.785, 0.0, 0.0], [-2.9179, 11.843862, 0.0], [0.0, 0.0, 21.025599]], "positions": [[0.184215, 1.955617, 0.036863], [0.216139, 1.956414, 2.961455], [0.214861, 1.959592, 5.9203], [0.181885, 1.957318, 8.826847], [2.741573, 2.095361, 2.960665], [2.740147, 2.099738, 5.9203], [2.752826, 2.100386, 8.835872], [0.028913, 5.868881, -0.025484], [0.026539, 5.905747, 2.953474], [0.02911, 5.90892, 5.9203], [0.031663, 5.923071, 8.884952], [2.815195, 5.883966, 2.962932], [2.821825, 5.890413, 5.9203], [2.826034, 5.895508, 8.887336], [0.106229, 9.790829, -0.023789], [0.085785, 9.74328, 2.960453], [0.083096, 9.738866, 5.9203], [0.089391, 9.738639, 8.882711], [2.730829, 9.905681, 2.958515], [2.730902, 9.892472, 5.9203], [2.721008, 9.891057, 8.889746], [4.289805, 0.05079, 1.470972], [4.289339, 0.056645, 4.440225], [4.283426, 0.045998, 7.395321], [1.583225, 3.846943, 1.47824], [1.583098, 3.847667, 4.440225], [1.583798, 3.853124, 7.395244], [1.58602, 3.8835, 10.331615], [4.111887, 3.988824, 1.481259], [4.12092, 3.977496, 4.440225], [4.121928, 3.991553, 7.391051], [-1.300556, 7.831886, 1.529804], [-1.268194, 7.814347, 4.440225], [-1.268399, 7.819468, 7.395317], [-1.288462, 7.842545, 10.322247], [1.27825, 7.949443, 1.519318], [1.261799, 7.938604, 4.440225], [1.263072, 7.937274, 7.394853], [1.506829, 0.036077, 1.463934], [1.509262, 0.042509, 4.440225], [1.507121, 0.032208, 7.409513], [1.497426, -0.029747, 10.395567], [2.942004, 4.031918, -0.000435], [2.94153, 4.030334, 2.962735], [2.942292, 4.033036, 5.9203], [2.944302, 4.036129, 8.862317], [-0.094489, 7.780743, 2.97491], [-0.099669, 7.778063, 5.9203], [-0.091147, 7.788758, 8.866158], [1.391225, 1.910667, 1.486106], [1.387064, 1.915685, 4.440225], [1.390998, 1.910194, 7.387214], [1.504515, 9.959486, 1.471003], [1.494576, 9.956505, 4.440225], [1.494078, 9.955081, 7.401057], [1.50223, 9.95496, 10.38589], [4.339775, 1.114191, -0.021894], [4.358428, 1.129284, 2.953566], [4.355614, 1.136865, 5.9203], [4.340064, 1.113479, 8.883137], [-1.454179, 10.805695, 2.954897], [-1.458576, 10.804021, 5.9203], [-1.46079, 10.779222, 8.883073], [-0.029672, 4.815728, 1.476994], [-0.027605, 4.828384, 4.440225], [-0.024875, 4.833546, 7.404788], [2.869172, 6.958791, 1.478629], [2.879034, 6.974926, 4.440225], [2.881912, 6.97423, 7.401053], [2.8755, 6.984248, 10.364527], [0.145413, 1.973688, 11.889427], [0.150551, 1.952329, 14.931271], [0.147334, 1.973786, 17.982801], [2.750683, 2.061358, 11.887903], [2.751075, 2.05019, 14.931271], [2.750618, 2.057527, 17.980451], [2.751842, 2.100168, 0.028119], [0.026651, 5.866092, 11.893092], [0.031508, 5.878118, 14.931271], [0.021813, 5.862524, 17.984005], [2.837499, 5.967286, 11.893341], [2.835592, 5.965744, 14.931271], [2.829412, 5.954241, 17.969351], [2.826441, 5.900764, -0.027191], [0.111231, 9.78366, 11.888881], [0.116024, 9.793672, 14.931271], [0.114899, 9.791567, 17.977847], [2.716672, 9.877763, 11.896081], [2.716549, 9.891533, 14.931271], [2.716035, 9.895964, 17.9732], [2.727362, 9.891255, -0.029254], [4.294398, 0.052134, 10.3825], [4.293378, 0.039931, 13.411871], [4.294542, 0.043813, 16.454853], [4.29903, 0.060597, 19.497256], [1.578375, 3.873501, 13.409961], [1.574974, 3.871741, 16.454853], [1.585898, 3.875835, 19.54579], [4.150703, 3.971891, 10.316814], [4.175641, 3.965053, 13.405769], [4.175499, 3.969602, 16.454853], [4.138647, 3.966021, 19.558194], [-1.309129, 7.875212, 13.404645], [-1.3084, 7.87426, 16.454853], [-1.323018, 7.859917, 19.496604], [1.275688, 7.952598, 10.332541], [1.287772, 7.968528, 13.407266], [1.292125, 7.972121, 16.454853], [1.28935, 7.965081, 19.49615], [-1.428825, 11.805654, 13.413883], [-1.427442, 11.800049, 16.454853], [-1.421228, 11.819603, 19.481959], [2.981947, 4.045696, 11.873664], [2.973762, 4.039016, 14.931271], [2.979116, 4.035527, 17.990474], [-0.117329, 7.79052, 11.872078], [-0.106662, 7.804845, 14.931271], [-0.109714, 7.794667, 17.983245], [-0.12103, 7.789445, -0.007233], [1.353642, 1.897237, 10.36909], [1.354102, 1.890878, 13.40951], [1.352288, 1.882915, 16.454853], [1.351832, 1.897382, 19.510907], [1.511083, 9.953343, 13.413374], [1.514812, 9.960947, 16.454853], [1.511477, 9.963428, 19.490252], [4.332521, 1.07853, 11.899987], [4.333182, 1.069778, 14.931271], [4.33483, 1.077326, 17.97203], [-1.469831, 10.770263, 11.900482], [-1.466082, 10.774084, 14.931271], [-1.464971, 10.773243, 17.974446], [-1.465634, 10.800472, -0.020988], [-0.019445, 4.846562, 10.367444], [-0.00609, 4.845123, 13.41499], [-0.007132, 4.852153, 16.454853], [-0.02537, 4.823225, 19.500096], [2.87229, 6.994202, 13.412405], [2.874232, 6.991709, 16.454853], [2.862402, 6.965253, 19.50089]]}}, "run_times": ["r²SCAN relaxation of a strained layer in the DFT code, 2 runs (20 atoms): 21 to 31 s each on 16 vCPUs (AMD EPYC).", "r²SCAN bands and permittivity of a strained layer in the DFT code, 2 runs (20 atoms): 107 to 116 s each on 16 vCPUs (AMD EPYC, Intel Xeon).", "r²SCAN, HSE06, dielectric-dependent hybrid and spin–orbit levels of a strained layer in the DFT code, 2 runs (20 atoms): 101 to 137 s each on 16 vCPUs (Intel Xeon).", "r²SCAN relaxation of the superlattice (140 atoms): 148 s on 16 vCPUs (Intel Xeon)."]}